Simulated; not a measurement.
{"formula": "C4H9B5La2O15", "space_group": "Cc", "property": "relaxed structure and formation energy", "method": {"name": "r²SCAN+rVV10", "program": "dft", "known_error": "On molecular and organic crystals with hydrogen in our tests, none with a Hubbard U, it put 14 formation energies 0.1 eV per atom below their measured enthalpies, and made volumes 5% too small, on average. Its competing phases and elements may have used any of our builds. Put on one zero, their energies agreed within 0.13 meV per atom in nine of ten, but about one magnetic run in fifty ended in another state."}, "notes": ["The hull is built from a list of measured and predicted phases of these elements, in the same method. Most of those were relaxed by a learned potential and then loosely by DFT, which in a few left the potential's cell as it was.", "The formation energy leaves out zero-point energy, which matters with so much hydrogen.", "An organic compound can lie far above the hull and still keep, since its bonds change only over high barriers.", "The groups are judged by their atoms' distances, and leave out bonds to metals.", "A label such as La1 counts that element's sites, in the structure's order.", "Our list of phases has no other structure of this formula, so none was compared.", "The gap in r²SCAN+rVV10 is typically 20 to 30% too narrow, by our tests."], "structure": {"cell": {"a": 10.651, "b": 19.96, "c": 6.47, "beta": 90.55}, "sites": [["La", "4a", 0.0085, 0.0686, -0.001], ["La", "4a", 0.2356, 0.2667, 0.3295], ["H", "4a", 0.0846, 0.4212, 0.0905], ["H", "4a", 0.1464, 0.5009, 0.0187], ["H", "4a", 0.202, 0.4272, 0.8986], ["H", "4a", 0.2769, 0.051, 0.4747], ["H", "4a", 0.3112, 0.0629, 0.7004], ["H", "4a", 0.39, 0.1493, 0.5185], ["H", "4a", 0.4632, 0.1692, 1.0644], ["H", "4a", 0.4708, 0.0901, 0.9317], ["H", "4a", 0.4613, 0.0932, 0.2047], ["B", "4a", -0.002, 0.2584, 0.0343], ["B", "4a", 0.0042, 0.1938, 0.6928], ["B", "4a", 0.0282, 0.0966, 0.455], ["B", "4a", 0.1767, 0.2725, 0.7978], ["B", "4a", 0.4097, 0.2999, 0.8442], ["C", "4a", 0.1684, 0.4482, 0.0444], ["C", "4a", 0.2726, 0.4419, 0.2002], ["C", "4a", 0.2904, 0.1145, 0.0512], ["C", "4a", 0.4311, 0.1175, 0.0611], ["O", "4a", 0.0016, 0.2458, 0.2533], ["O", "4a", 0.0447, 0.1241, 0.6496], ["O", "4a", 0.0803, 0.0392, 0.3904], ["O", "4a", 0.1113, 0.238, 0.6485], ["O", "4a", 0.1267, 0.2849, 0.9865], ["O", "4a", 0.2223, 0.1557, 0.1487], ["O", "4a", 0.2403, 0.0684, 0.9449], ["O", "4a", 0.2707, 0.3957, 0.3352], ["O", "4a", 0.2896, 0.295, 0.7328], ["O", "4a", 0.3449, 0.068, 0.561], ["O", "4a", 0.3634, 0.483, 0.1957], ["O", "4a", 0.3968, 0.2875, 0.0647], ["O", "4a", 0.4004, 0.1954, 0.4655], ["O", "4a", 0.4525, 0.3697, 0.8143], ["O", "4a", 0.4726, 0.3033, 0.4115]], "relaxed_in": "r²SCAN+rVV10", "before_relaxation": {"source": "a measured one from the Crystallography Open Database", "space_group": "Cc", "cell": {"a": 10.77, "b": 20.147, "c": 6.473, "beta": 90.58}, "sites": [["La", "4a", 0, 0.0686, 0], ["La", "4a", 0.2434, 0.2632, 0.3299], ["H", "4a", 0.1009, 0.4097, 0.0884], ["H", "4a", 0.1197, 0.4869, 0.0903], ["H", "4a", 0.187, 0.4433, 0.9249], ["H", "4a", 0.2835, 0.0592, 0.4809], ["H", "4a", 0.3234, 0.0538, 0.6848], ["H", "4a", 0.392, 0.1705, 0.562], ["H", "4a", 0.4527, 0.154, 0.9945], ["H", "4a", 0.4552, 0.0766, 0.9693], ["H", "4a", 0.4554, 0.1083, 0.1905], ["B", "4a", 0.0041, 0.2563, 0.0334], ["B", "4a", 0.0067, 0.1938, 0.6918], ["B", "4a", 0.021, 0.0979, 0.4518], ["B", "4a", 0.1854, 0.2667, 0.7904], ["B", "4a", 0.415, 0.2979, 0.8452], ["C", "4a", 0.1591, 0.4449, 0.0654], ["C", "4a", 0.2674, 0.4371, 0.2084], ["C", "4a", 0.2865, 0.1113, 0.0513], ["C", "4a", 0.4248, 0.1127, 0.0514], ["O", "4a", 0.0085, 0.2448, 0.2505], ["O", "4a", 0.039, 0.1225, 0.6455], ["O", "4a", 0.0636, 0.0383, 0.387], ["O", "4a", 0.1193, 0.2344, 0.651], ["O", "4a", 0.1358, 0.2805, 0.9855], ["O", "4a", 0.2273, 0.1534, 0.1593], ["O", "4a", 0.233, 0.0677, 0.9524], ["O", "4a", 0.2707, 0.3919, 0.3384], ["O", "4a", 0.2969, 0.2884, 0.7329], ["O", "4a", 0.344, 0.0656, 0.5634], ["O", "4a", 0.3527, 0.4812, 0.199], ["O", "4a", 0.4025, 0.2849, 0.0623], ["O", "4a", 0.4158, 0.1943, 0.4615], ["O", "4a", 0.4504, 0.3671, 0.8143], ["O", "4a", 0.4759, 0.3033, 0.4101]]}}, "values": {"formation_energy_eV_per_atom": -1.917, "energy_above_hull_meV_per_atom": 41, "cohesive_energy_eV_per_atom": 5.76, "band_gap_eV": 5.14, "gap_is_direct": false, "least_direct_gap_eV": 5.21, "density_g_per_cm3": 3.04, "volume_Å3_per_atom": 9.82, "magnetic_order": "none", "covalent_groups_of_non_metals_per_formula_unit": {"C2H3O2": 2, "H2O": 1}, "dimensions_of_bonding": 3, "is_polar": true, "nearest_neighbours_Å": {"H–O": 0.97, "H–C": 1.09, "C–O": 1.26, "B–O": 1.34, "La–O": 2.39}, "neighbours": {"La1": "10 O at 2.39 to 3.02 Å", "La2": "9 O at 2.42 to 2.73 Å", "H1, H2, H3, H7, H8 and H9": "1 C at 1.09 to 1.10 Å", "H4": "1 O at 0.97 Å, facing 1 O at 2.17 Å (O–H···O 153°)", "H5": "1 O at 0.98 Å, facing 1 O at 1.76 Å (O–H···O 170°)", "H6": "1 O at 0.99 Å, facing 1 O at 1.72 Å (O–H···O 166°)", "B1, B2 and B5": "4 O at 1.44 to 1.50 Å", "B3 and B4": "3 O at 1.34 to 1.38 Å", "C1 and C4": "3 H at 1.09 to 1.10 Å and 1 C at 1.50 Å", "C2 and C3": "2 O at 1.26 to 1.27 Å (120° apart) and 1 C at 1.50 Å", "O1, O2, O4, O5, O9, O12 and O14": "2 B at 1.35 to 1.50 Å (116 to 130° apart) and 1 La at 2.46 to 2.73 Å", "O3": "1 B at 1.34 Å and 2 La at 2.39 and 2.70 Å", "O6": "1 C at 1.27 Å and 2 La at 2.51 and 3.02 Å", "O7": "1 C at 1.26 Å and 1 La at 2.50 Å", "O8 and O11": "1 C at 1.27 Å and 2 La at 2.60 to 2.83 Å", "O10": "2 H at 0.97 and 0.98 Å (102° apart)", "O13": "1 H at 0.99 Å, 1 B at 1.46 Å and 1 La at 2.42 Å", "O15": "2 B at 1.46 and 1.49 Å (120° apart) and 2 La at 2.65 and 2.68 Å"}, "shortest_distances_of_other_pairs_Å": {"La–B": 3.01, "La–C": 3.15}, "lowest_mixture_of_other_formulas": [{"formula": "La2B6O10(OH)4·H2O", "space_group": "C2/c", "share_of_atoms": 0.621, "formation_energy_eV_per_atom": -2.43, "structure_is_by_analogy": true}, {"formula": "H2O", "space_group": "R-3", "share_of_atoms": 0.193, "formation_energy_eV_per_atom": -1.067, "structure_is_from": "the Materials Project"}, {"formula": "C", "share_of_atoms": 0.114}, {"formula": "LaBO3", "space_group": "Pnma", "share_of_atoms": 0.071, "formation_energy_eV_per_atom": -3.39, "structure_is_from": "the Materials Project"}], "energy_above_that_mixture_meV_per_atom": 41}, "measured": ["Measured at an unlisted temperature: a = 10.770 Å, b = 20.147 Å, c = 6.473 Å and β = 90.58° (Yang et al., Inorganic Chemistry, 2015; COD 4344002). The relaxed volume is 2.1% smaller. In the measured cell, the relaxed fractional coordinates put every atom but H within 0.19 Å of its measured place, and every H within 0.62 Å. A measured place of H is often rough, above all where it was found with X-rays, which hardly see H and put it too near the atom that it is bonded to.", "Measured: volume 10.03 Å³/atom (293 K, diffraction)."], "notes_on_the_results": {"notes": ["DFT reaches this structure both by itself and after a learned potential has taken the relaxation's first steps. No distortion of lower symmetry was looked for, except any that an order of spins or orbitals brings, so the crystal may be unstable against one.", "Through its 10 O, La1 shares edges with 3 La and 2 B, and corners with 1 La and 4 B. Through its 9 O, La2 shares edges with 1 La and 4 B, and corners with 1 La and 5 B. Through its 3 to 4 O, each B shares edges with 0 to 2 La, and corners with 1 to 4 La and 2 to 4 B (B–O–B 116 to 130°). That count leaves out C.", "The formation energy is relative to double hcp La, H₂ molecules, α-rhombohedral B, graphite and O₂ molecules.", "No moments survive from a start with parallel spins.", "The band gap is indirect, from Γ to a point near k = (0.07, 0.33, 0.43). The least direct gap lies at Γ. Here k is in the reciprocal axes of the conventional cell."]}, "run_times": {"relaxation_and_ground_state": ["The learned potential PET-MAD, first guess at the structure, which DFT may not use (70 atoms): 47 s on 4 vCPUs (AMD EPYC).", "r²SCAN+rVV10 single point, 2 runs (70 atoms, 16 k-points, spin-polarised): 24 to 25 s each on 16 vCPUs (AMD EPYC).", "r²SCAN+rVV10 relaxation, 3 runs (70 atoms): from 30 s (9 k-points, 10 steps) to 38 s (16 k-points, 12 steps) on 16 vCPUs (AMD EPYC), summing to 99 s.", "r²SCAN+rVV10 single point with band energies, 2 runs (70 atoms, 16 k-points): 30 s (bands at 35 k-points) and 43 s (bands at 61 k-points) on 16 vCPUs (AMD EPYC).", "Together these used 62 vCPU-minutes."]}}